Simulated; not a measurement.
{"formula": "Ge2Sb2Te5", "space_group": "P-3m1", "property": "relaxed structure and formation energy", "method": {"name": "r²SCAN+rVV10", "program": "dft", "known_error": "On layered crystals in our tests, it missed measured formation enthalpies by 0.08 eV per atom and volumes by 1.9% on average. Its competing phases and elements may have used one too. Put on one zero, their energies agreed within 0.13 meV per atom in nine of ten, but about one magnetic run in fifty ended in another state."}, "notes": ["The hull is built from a list of measured and predicted phases of these elements, in the same method. Most of those were relaxed by a learned potential and then loosely by DFT, which in a few left the potential's cell as it was.", "A label such as Te1 counts that element's sites, in the structure's order.", "A crystal with this formula and space group has been made, but this one began from another, predicted structure, and needn't have the same arrangement of atoms.", "The formation energy is relative to diamond Ge, rhombohedral Sb and trigonal Te.", "The relaxed crystal is itself among the listed phases, one from the Materials Project.", "Without spin–orbit coupling, a narrow gap in r²SCAN+rVV10 of a compound of Sb, Te, Hg or Tl can be too wide as well as too narrow.", "With spin–orbit coupling a gap in r²SCAN+rVV10 is usually too narrow, so it needn't be nearer the real one than the gap without."], "caution": "Some of these results are doubtful; see the notes after them.", "structure": {"cell": {"a": 4.246, "c": 17.214}, "sites": [["Ge", "2d", "1/3", "2/3", 0.0993], ["Sb", "2c", 0, 0, 0.3134], ["Te", "1a", 0, 0, 0], ["Te", "2d", "1/3", "2/3", 0.4126], ["Te", "2d", "1/3", "2/3", 0.8038]], "relaxed_in": "r²SCAN+rVV10", "before_relaxation": {"source": "a calculated one from the Materials Project", "space_group": "P-3m1", "cell": {"a": 4.294, "c": 17.101}, "sites": [["Ge", "2d", "1/3", "2/3", 0.1029], ["Sb", "2c", 0, 0, 0.3201], ["Te", "1a", 0, 0, 0], ["Te", "2d", "1/3", "2/3", 0.4199], ["Te", "2d", "1/3", "2/3", 0.7985]]}}, "values": {"formation_energy_eV_per_atom": -0.086, "energy_above_hull_meV_per_atom": 17, "cohesive_energy_eV_per_atom": 3.0, "band_gap_eV": 0.3, "gap_is_direct": true, "least_direct_gap_eV": 0.3, "density_g_per_cm3": 6.34, "volume_Å3_per_atom": 29.86, "magnetic_order": "none", "formation_energy_with_spin_orbit_eV_per_atom": -0.078, "band_gap_with_spin_orbit_eV": 0.0, "states_at_fermi_level_with_spin_orbit_per_eV_per_atom": 0.002, "dimensions_of_bonding": 2, "is_polar": false, "nearest_neighbours_Å": {"Ge–Te": 2.96, "Sb–Te": 2.99}, "neighbours": {"Ge": "6 Te (3 at 2.96 and 3 at 2.99 Å) [GeTe₆ octahedron]", "Sb": "6 Te (3 at 2.99 and 3 at 3.17 Å) [SbTe₆ octahedron, angles 84 to 93°]", "Te1": "6 Ge at 2.99 Å", "Te2": "3 Sb at 2.99 Å", "Te3": "3 Ge at 2.96 Å and 3 Sb at 3.17 Å"}, "lowest_mixture_of_other_formulas": [{"formula": "GeSbTe3", "space_group": "R-3", "share_of_atoms": 0.694, "formation_energy_eV_per_atom": -0.108, "structure_is_by_analogy": true}, {"formula": "GeSb6Te10", "space_group": "R-3m", "share_of_atoms": 0.236, "formation_energy_eV_per_atom": -0.123, "structure_is_by_analogy": true}, {"formula": "Ge", "share_of_atoms": 0.069}], "energy_above_that_mixture_meV_per_atom": 17}, "measured": ["Measured: density 6.35 g/cm³ (trigonal, single crystal, X-ray density).", "Measured: density 6.441 g/cm³ (trigonal, X-ray density).", "Measured: formation enthalpy -96.16 kJ/mol, or -0.1107 eV/atom (layered tetradymite-like, 298 K, silver-saturated, extrapolated from 455-505 K, EMF of galvanic cells).", "Measured: formation enthalpy -96.16 kJ/mol (layered tetradymite-like, 298 K, silver-saturated, extrapolated from 455-505 K, EMF of galvanic cells).", "Measured: optical gap 0.5 eV (hexagonal)."], "notes_on_the_results": {"notes": ["DFT reaches this structure both by itself and after a learned potential has taken the relaxation's first steps. No distortion of lower symmetry was looked for, except any that an order of spins or orbitals brings, so the crystal may be unstable against one.", "The values with spin–orbit coupling rest on a further run, with no atom moved. All the others leave it out. The states at the Fermi level that it has with the coupling are averaged over about 0.1 eV, and the mesh of k-points doesn't resolve so few.", "With a gap as narrow as this crystal's, r²SCAN+rVV10 can put the wrong valley lowest, as it does in Ge.", "Through its 6 Te, Ge shares edges with 9 Ge and 3 Sb, and corners with 3 Ge (Ge–Te–Ge 180°) and 3 Sb. Through its 6 Te, Sb shares edges with 3 Ge and 6 Sb, and corners with 3 Ge.", "The strongest bonds, judged by their lengths, form layers, and the shortest contact between those is Te–Te at 3.88 Å.", "Another structure of this formula, one from the Materials Project in space group P-3m1 too but with its atoms arranged differently, lies 12 meV per atom above the crystal.", "No moments survive from a start with parallel spins.", "The band gap is direct, at Γ. The conduction bands are as low at a point near k = (0.05, 0.05, 0), to within 0.01 eV. Here k is in the reciprocal axes of the conventional cell.", "With spin–orbit coupling any gap is at most 0.04 eV."]}, "run_times": {"relaxation_and_ground_state": ["The learned potential PET-MAD, first guess at the structure, which DFT may not use (9 atoms): 13 s on 4 vCPUs (AMD EPYC).", "r²SCAN+rVV10 single point, 5 runs (9 atoms): from 6 s (72 k-points, light settings) to 10 s (72 k-points, spin-polarised, light settings) on 4 vCPUs (AMD EPYC), summing to 41 s.", "r²SCAN+rVV10 relaxation, 2 runs (9 atoms): 9 s (98 k-points, 7 steps) and 9 s (225 k-points, 5 steps) on 16 vCPUs (AMD EPYC).", "r²SCAN+rVV10 relaxation, 2 runs (9 atoms, 36 k-points): 7 s (3 steps) and 10 s (5 steps) on 4 vCPUs (AMD EPYC).", "r²SCAN+rVV10 single point with band energies, 2 runs (9 atoms, 144 k-points): 6 s (bands at 60 k-points) and 9 s (bands at 95 k-points) on 16 vCPUs (AMD EPYC).", "r²SCAN+rVV10 single point with band energies, 3 runs (9 atoms, 144 k-points): from 9 s to 11 s (both of those: bands at 11 k-points) on 4 vCPUs (AMD EPYC), summing to 30 s.", "r²SCAN+rVV10+SOC single point with band energies (9 atoms, 72 k-points, bands at 10 k-points): 11 s on 16 vCPUs (AMD EPYC).", "r²SCAN+rVV10+SOC single point with density of states (9 atoms, 98 k-points, 784-point k-mesh for the density of states): 1.8 min on 16 vCPUs (AMD EPYC).", "Together these used 47 vCPU-minutes."]}}